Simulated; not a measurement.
{"formula": "AgCuAl2Te4", "space_group": "I-4", "property": "point defect", "of": {"defect": "Mn on Cu's site"}, "method": {"name": "r²SCAN+rVV10 supercell at one k-point, searched from several starting structures in PBEsol, corrected for its size, and set against HSE06's band edges", "program": "VASP 6.6.1, with our DFT code for the band edges and the permittivity, and pydefect 0.10.1 for the correction", "known_error": "Twenty-nine levels of Ti to Cu, nearly all in tetrahedral semiconductors, were 0.2 eV from measured ones on average, but both in gaps of over 3.5 eV were 0.8 too high; formation energies were 0.5 eV off for Schottky and Frenkel pairs, nearly all in halides, and a like calculation of neutral oxygen vacancies was 0.8 eV off."}, "notes": ["Charges from +4 to −2 were calculated, in a supercell of 48 atoms whose images lie 11.5 Å apart. There, at one mean-value k-point, away from Γ, VASP relaxed 37 defect structures with PBEsol, and then, with r²SCAN+rVV10, the best at each charge that the defect held. A relaxation stops, often at its first step in the second functional, once it is predicted to gain under 4 meV more in the first or 8 meV in the second, and that gain is counted. One that runs out of steps may have up to 50 meV left. The size correction (after Kumagai and Oba) uses a static permittivity of 9.7 to 9.9 by axis.", "Where Mn has a partly filled d or f shell, its levels are less sure, since r²SCAN misplaces such a shell.", "Only the nearest neighbours are listed, so longer bonds may be left out.", "The remaining notes are on the crystal's structure and ground state.", "r²SCAN+rVV10 puts Cu's and Ag's filled d levels too high, so such a compound's gap is typically 0.6 to 1.1 eV too narrow, and can close.", "With spin–orbit coupling a gap in r²SCAN+rVV10 is usually too narrow, so it needn't be nearer the real one than the gap without."], "caution": "Some of these results are doubtful; see the notes after them.", "values": {"host_band_gap_eV": 2.12, "stable_charges": [1, 0], "transition_levels": [{"charges": "+1/0", "above_valence_band_eV": 1.76, "below_conduction_band_eV": 0.36}], "formation_energy_with_fermi_level_at_valence_band_top_eV": {"+1": -0.39, "0": 1.37, "-1": 3.78}, "formation_energy_with_fermi_level_in_mid_gap_eV": 0.67, "growth_for_these_energies": {"favours_the_defect": "most", "chemical_potentials_from_elements_at_0_K_eV": {"Mn": -0.71, "Cu": -0.03}, "in_equilibrium_with": ["the phases into which the crystal would decompose, in its place", "solid AgAlTe₂ from the Materials Project", "solid Cu₁₀Al₃ (structure by analogy)", "solid MnTe from our own calculations", "solid MnAl₂Te₄ (structure by analogy)"]}, "unpaired_electrons": {"+1": 5, "0": 4}, "capture_of_a_carrier": {"charge_before": 0, "captures": "hole", "zero_phonon_line_eV": 1.76, "relaxation_energy_eV": 0.13, "mean_phonon_energy_meV": 24, "huang_rhys_factor": null, "classical_barrier_to_nonradiative_capture_eV": null, "emission_peak_if_radiative_eV": 1.62, "emission_width_at_300_K_eV": 0.2}}, "structure": {"cell": {"a": 6.16, "c": 12.05}, "sites": [["Ag", "2a", 0, 0, 0], ["Cu", "2c", 0, 0.5, 0.25], ["Al", "2b", 0, 0, 0.5], ["Al", "2d", 0, 0.5, 0.75], ["Te", "8g", 0.2372, 0.2445, 0.3692]], "relaxed_in": "r²SCAN+rVV10", "starting_structure": "a calculated one from the Open Quantum Materials Database"}, "ground_state": {"method": "r²SCAN+rVV10", "program": "our DFT code", "energy_above_hull_meV_per_atom": 7, "magnetic_order": "none"}, "notes_on_the_results": {"notes": ["Aligned by the mean electrostatic potential, HSE06's valence-band top lies 0.43 eV below r²SCAN+rVV10's, and its conduction-band bottom 0.10 eV above r²SCAN+rVV10's, whose gap is 1.60 eV with the supercell's settings. These values leave out spin–orbit coupling, which narrows the ground state's gap by 0.14 eV. Unless it is said below, a deep level stays put while those edges move, so its depth changes by that edge's shift.", "No negative state was found to be stable in the gap (though the crossing (0/−1) lies only 0.29 eV inside the conduction band).", "At a charge of +1, with five unpaired electrons and 97% of the atoms' spin on one Mn, it has 4 Te at 2.72 Å, where Cu had 4 Te at 2.58 Å. At a charge of 0, with four unpaired electrons and 97% of the atoms' spin on one Mn, it has 4 Te at 2.64 to 2.70 Å, where Cu had 4 Te at 2.58 Å.", "These energies put the crystal 7 meV per atom above its competing phases of other formulas, which is within the functional's error, so it is taken as level with them, which narrows the chemical potentials' range or fixes them.", "At a charge of 0 the defect can capture a hole from the valence-band top, which frees 1.76 eV. The atoms then move, by 2.4 amu^½ Å in mass-weighted distance, and give 0.13 eV to phonons, so the emission peaks at 1.62 eV. Of that relaxation, 0.04 eV is the correction for the cell's size, mostly for the ions' polarisation beyond it. The motion and its forces are only those within the cell. By the forces that set off that motion, the phonons' mean energy is 24 meV. That makes the band 0.13 eV wide at half its height in the cold, and 0.20 eV at 300 K. The classical barrier to capture and the Huang–Rhys factor are too sensitive to the small forces that were left on the initial structure to be given. Any error in HSE06's gap passes into these energies. Stiff modes rule the phonons' mean energy, so a Huang–Rhys factor made from it would be a lower bound. This isn't the light of a transition within Mn's own d or f shells, which wasn't calculated. In our tests in GaN, this method's emission peaks were 0.15 to 0.9 eV too low.", "With the Fermi level at the valence-band top, the formation energy is 2.57 eV at a charge of +2 and 6.68 eV at −2. By these runs those charges are never stable, and in a larger cell the defect may not keep them.", "Elemental Mn is taken as antiferromagnetic, body-centred cubic δ-Mn. That came out below α-Mn, the real form at room temperature, in the collinear magnetic orders that we calculated. With the Fermi level less than 0.39 eV above the valence-band top its energy is below zero, so it would form until it had pushed the Fermi level back."]}, "run_times": {"this_property": ["Our DFT code, r²SCAN single point, 2 runs (8 atoms): 10 s (36 k-points) and 19 s (200 k-points) on 4 vCPUs (AMD EPYC).", "Our DFT code, r²SCAN single point with band energies, 3 runs (8 atoms): from 14 s (36 k-points, bands at 18 k-points) to 20 s (36 k-points, bands at 62 k-points) on 4 vCPUs (AMD EPYC), summing to 48 s.", "Our DFT code, HSE06 single point with band energies (8 atoms, 4×4×4 k-mesh, bands at 2 k-points): 80 s on 16 vCPUs (AMD EPYC).", "Our DFT code, r²SCAN DFPT Γ-point phonons, permittivity and Born charges with their ground state (8 atoms, 75 k-points, 6×6×6 k-mesh for the density and further k-points of its own for the field's response): 62 s on 16 vCPUs (AMD EPYC).", "pydefect, finite-size charge corrections, 38 runs: 2 to 3 s each on 4 vCPUs (AMD EPYC), summing to 82 s.", "Its runs, timed or not, include those on the perfect crystal, and any on an element, but not those behind its hull of competing phases."]}}